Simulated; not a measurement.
{"formula": "LaY7O12", "space_group": "I2_12_12_1", "property": "band gap under pressure", "method": {"name": "r²SCAN, from cells of slightly less and more volume with the shape and atoms relaxed, at 0 K", "program": "dft", "known_error": "In our tests of r²SCAN on nine mostly stiff crystals without moments, the gap's dE/d ln V was on average 1.0 eV from the measured one and its dE/dP 7 meV per GPa, though a soft crystal's error per GPa can be many times that."}, "notes": ["The remaining notes are on the crystal's structure and ground state.", "The gap in r²SCAN is typically 20 to 30% too narrow, by our tests."], "values": {"gap_slope_with_pressure_meV_per_GPa": 18.0, "gap_slope_with_log_volume_eV": -2.59, "least_direct_gap_slope_with_log_volume_eV": -3.49, "hydrostatic_bulk_modulus_GPa": 144}, "structure": {"cell": {"a": 10.697, "b": 10.707, "c": 10.721}, "sites": [["La", "4c", 0, 0.25, 0.2214], ["Y", "4a", 0.2852, 0, 0.25], ["Y", "4a", 0.7786, 0, 0.25], ["Y", "4b", 0.25, 0.214, 0], ["Y", "4b", 0.25, 0.7178, 0], ["Y", "4c", 0, 0.25, 0.7172], ["Y", "8d", 0.0025, 0.4989, 0.9955], ["O", "8d", 0.0977, 0.141, 0.869], ["O", "8d", 0.104, 0.3658, 0.3765], ["O", "8d", 0.1289, 0.4001, 0.6432], ["O", "8d", 0.1335, 0.0897, 0.134], ["O", "8d", 0.1394, 0.1305, 0.5988], ["O", "8d", 0.146, 0.3711, 0.0971]], "relaxed_in": "r²SCAN", "starting_structure": "a guess, made by putting other elements into another crystal's structure, and relaxing or resizing it with learned potentials"}, "ground_state": {"method": "r²SCAN", "program": "dft", "energy_above_hull_meV_per_atom": 13, "band_gap_eV": 4.31, "magnetic_order": "none"}, "notes_on_the_results": {"notes": ["With 2% less and more volume (steps of 0.02 in ln V), and the shape and atoms relaxed, the pressure changes by +3.00 and −2.75 GPa, which is a bulk modulus of 144 GPa. Each 1% of volume changes a by 0.33%, b by 0.34% and c by 0.32%.", "The r²SCAN gap changes by +50 meV when squeezed and by −54 meV when stretched, so dE/d ln V is −2.59 eV and dE/dP is 18.0 meV per GPa.", "The least direct gap changes by +70 meV when squeezed and by −70 meV when stretched, so its dE/d ln V is −3.49 eV and its dE/dP is 24.3 meV per GPa."]}, "run_times": {"this_property": ["r²SCAN relaxation in a fixed cell, 6 runs (40 atoms, 72 k-points): from 54 s (3 steps) to 91 s (5 steps) on 16 vCPUs, summing to 7.0 min.", "r²SCAN single point with band energies, 3 runs (40 atoms, 3×3×3 k-mesh): from 19 s (bands at 11 k-points) to 44 s (bands at 41 k-points) on 16 vCPUs (AMD EPYC), summing to 84 s.", "Together these used 2.2 vCPU-hours."]}}